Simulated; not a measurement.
{"formula": "BaIrIn", "space_group": "C2/m", "property": "Mössbauer parameters", "of": {"nucleus": "193Ir"}, "method": {"name": "r²SCAN", "program": "dft", "known_error": "These runs use's own PAW data, which differ from the ground state's."}, "notes": ["Spin–orbit coupling is left out, which can move the gradients at and beside Ir and In. In our tests it moved some heavy elements' by next to nothing, and Bi's in Bi₂Se₃ by over half."], "values": {"sites": {"Ir": {"isomer_shift_mm_per_s": 1.08, "quadrupole_splitting_mm_per_s": 2.61, "Vzz_1e21_V_per_m2": 16.6, "asymmetry": 0.35, "Vzz_axis": "at 84° to its shortest bond (to Ir)"}}}, "structure": {"cell": {"a": 13.327, "b": 4.493, "c": 5.924, "beta": 100.86}, "sites": [["Ba", "4i", 0.1212, 0, 0.3435], ["Ir", "4i", 0.2139, 0, 0.9225], ["In", "4i", 0.4107, 0, 0.1647]], "relaxed_in": "r²SCAN", "starting_structure": "a calculated one from the Alexandria database"}, "ground_state": {"method": "r²SCAN", "program": "dft", "energy_above_hull_meV_per_atom": 83, "magnetic_order": "none"}, "notes_on_the_results": {"notes": ["The parameters are for atoms at rest. Velocities are for the γ ray of 73 keV. The splitting has the sign of eQVzz, for the ground level's tabulated quadrupole moment Q of +751 mb (Stone, IAEA, INDC(NDS)-0833, 2021).", "By Löwdin's projections in the DFT code, Ir's d orbitals hold 8.07 electrons, and dxy + dx²−y² − (dxz + dyz)/2 − dz² is −0.36, with z along the axis of Vzz. These counts move charge from anions to cations, so they compare only between sites with like neighbours, and to about 0.03 electron. A positive imbalance makes Vzz more positive, but uneven p orbitals, which aren't counted, often outweigh it.", "The isomer shift is against Ir metal, from the density at the nucleus by a straight line that is fitted to the measured shifts of 7 sites. So few sites make the known error itself unsure, and five of them are complex ions, which we calculated in salts of our own choice."]}, "run_times": {"this_property": ["r²SCAN single point with electric field gradients (6 atoms, 2,304 k-points): 84 s on 4 vCPUs (Intel Xeon).", "r²SCAN single point with electric field gradients on a coarser k-mesh as a check (6 atoms, 1,152 k-points): 1.7 min on 4 vCPUs (Intel Xeon).", "r²SCAN single point (6 atoms, 576 k-points): 37 s on 4 vCPUs (AMD EPYC).", "Together these used 15 vCPU-minutes."]}}